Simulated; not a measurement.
{"property": "XPS core-level shifts at a defect", "host": "silicon", "formula": "Si", "space_group": "Fd-3m", "defect": "an interstitial Si", "symbol": "Si_i(0)", "charge": 0, "series": ["Core-level shifts of the host's atoms around native defects in silicon"], "method": "Every value is calculated by DFT, and not measured, in the plane-wave PAW program VASP 6.6.1. The cell has 216 sites, on a lattice from r²SCAN in our DFT code, with one mean-value k-point, a cutoff of 320 eV and the PAW files Si_GW. The start is the lowest state of this charge in an earlier search of many sites, shapes and spins, in r²SCAN and HSE06. Its relaxation is in the meta-GGA r²SCAN, as a closed shell. That state's bonds, charges and core levels are used to choose at most three atoms, within 5.5 Å of the defect. On that structure, r²SCAN, the screened hybrid HSE06 and the GGA PBEsol give each one's binding energy as the difference of two total energies (ΔSCF), without and with a whole core hole. Its electron leaves the cell, the valence electrons relax, and the atoms and the other core electrons are held. The hole has no spin, and there is no spin–orbit coupling. Such an energy holds a constant of the PAW file, so only its shift is given, from a reference in the same supercell. Our own code aligns each cell with the perfect one by its far atoms' core levels, and takes out the potential of a charged defect's images, as Kumagai and Oba's point charges (Phys. Rev. B 89, 195205) in the crystal's calculated static permittivity. The warm-ups start from neutral atoms' density, which in a charged cell draws a harmless warning from VASP's mixer (BRMIX).", "definitions": "A positive shift is to a higher binding energy. It's that between two peaks of one sample, with one Fermi level, in the limit of few defects. A defect that moves the Fermi level also moves all the peaks together, which isn't counted. A charged defect's own potential is counted, with no screening by free carriers or by a nearby defect of the other sign. The initial-state part is from the Kohn–Sham core level in the ground state, and the screening part is the rest, which is negative where the electrons screen the hole better than at the reference. The final state is the one that an SCF with a closed shell reached, and there are no satellites, widths or intensities. Few atoms lie beside a dilute defect, so a shift doesn't show that its peak could be seen. A small v is a vacancy.", "lab_check": "This method missed its lab check, whose mark was a mean miss of 25%. On 36 shifts of a host's atom with one or two known bonds changed, r²SCAN's mean miss was 0.63 eV, or 56% of the measured shifts' mean size (59% in HSE06 and 52% in PBEsol). Of the 34 that were measured at 0.3 eV or more, it gave 33 the right sign and 1 almost no shift, but it gave the smaller shift of Si–H in silicon the wrong sign. All are lines of O, C, Si, Ge or As, so no metal's line was checked, and none was measured at a lone defect in a bulk crystal. They are of the same bond at a surface, at an interface or in a film, where its strain, screening and charge differ. Our shift was too large in 13 of the 14 where our defect was charged (mostly O–H), and too small in 15 of the 22 where it was neutral. On 6 shifts between two forms of a guest, mostly in heavily doped or implanted samples, r²SCAN's mean miss was 2.55 eV (89%), with every sign right. Most of that miss is from two shifts in SiO₂ between forms of opposite charge, which it made about 2.5 times too large.", "known_error": "In our tests in r²SCAN, a cell about twice as large moved 35 shifts at 16 charged defects by a mean 0.02 eV (1.5% of their mean size) and at most 0.08, and 12 shifts at 6 neutral ones by a mean 0.04 eV (6%) and at most 0.15, at a deep defect in silicon. A cutoff of 600 eV with harder PAW files for the light elements moved 20 shifts by a mean 0.01 eV (0.7%). Like atoms' core levels in the perfect cells differ by up to 0.04 eV, and mostly by under 0.01, so a shift of under 0.1 eV means little. Searching 61 defects again, with three times the random moves, found a lower state at 7 of their 183 stable charges (4%).", "notes": ["With one k-point, atoms that should be alike beside a deep defect in silicon can differ in their places and shifts, and the most shifted of them is the one given. ", "In our tests on a few gas molecules, the frozen core of this PAW file for Si made Si 2p shifts about 10% larger than all-electron ΔSCF's in PySCF with bonds to F or Cl, and about 20% with bonds to O."], "lines": [{"line": "Si 2p", "atom": "Si1", "which": "part of the defect itself, on no site of Si's own or sharing one", "neighbours_in_r²SCAN": "7 Si at 2.32 to 2.93 Å", "against": "the line of Si in the perfect crystal", "shift_eV": {"r²SCAN": -0.03, "HSE06": -0.02, "PBEsol": 0.02}, "agreement_between_methods": "The three methods agree that it's within 0.1 eV of zero. They span 0.05 eV.", "parts_in_r²SCAN_eV": {"initial_state": 0.23, "screening": -0.26}, "alignment_and_images_included_in_r²SCAN_eV": 0.05, "reference_sites_in_r²SCAN": [{"neighbours": "4 Si at 2.36 Å"}]}, {"line": "Si 2p", "atom": "Si5", "which": "of the Si at and around the defect, the one with the largest initial-state shift, which is bonded to the defect's own Si", "neighbours_in_r²SCAN": "5 Si at 2.35 to 2.48 Å", "against": "the line of Si in the perfect crystal", "shift_eV": {"r²SCAN": 0.38, "HSE06": 0.37, "PBEsol": 0.34}, "agreement_between_methods": "The three methods agree on the sign. They span 0.04 eV, or 11% of their mean size.", "parts_in_r²SCAN_eV": {"initial_state": 0.47, "screening": -0.09}, "alignment_and_images_included_in_r²SCAN_eV": 0.05, "reference_sites_in_r²SCAN": [{"neighbours": "4 Si at 2.36 Å"}]}], "structure_in_r²SCAN": {"shape": "One Si lies between the sites, with 7 Si at 2.32 to 2.93 Å. One Si lies between the sites, with 7 Si at 2.32 to 2.93 Å. A 4-fold site of Si is empty, 1.38 Å from the Si and 1.38 Å from the Si. Those two atoms are 2.38 Å apart.", "largest_force_eV_per_Å": 0.03, "triplet_above_the_closed_shell_at_this_structure_and_k_point_eV": 0.69, "nearest_and_most_shifted_atoms": {"columns": "atom, x, y and z (Å from the defect's middle), and initial-state shift (eV; Si 2p) from its own site in the perfect crystal, or for one of the defect's own atoms from its reference", "rows": ["Si1 0.841 -0.231 0.845 +0.23", "Si2 -0.844 -0.231 -0.841 +0.22", "Si3 -1.479 1.911 -1.462 -0.08", "Si4 1.462 1.911 1.479 -0.08", "Si5 -1.445 -0.974 1.443 +0.47", "Si6 1.440 -1.008 -1.441 +0.46", "Si7 -2.806 0.513 -2.814 -0.03", "Si8 2.815 0.513 2.806 -0.03", "Si9 0.054 -2.260 2.733 +0.27", "Si10 -2.735 -2.261 -0.055 +0.27", "Si11 2.765 -2.280 0.024 +0.18", "Si12 -0.024 -2.281 -2.765 +0.18", "Si13 1.399 -0.878 4.096 +0.05", "Si14 -4.096 -0.878 -1.399 +0.05", "Si15 4.095 -0.882 1.386 +0.06", "Si16 -1.386 -0.882 -4.096 +0.06"]}, "primitive_cell_Å": ["0.0000 2.7221 -2.7221", "-2.7221 -2.7221 0.0000", "0.0000 2.7221 2.7221"], "supercell_matrix": [[-3, -6, -3], [-3, 0, 3], [-3, 0, -3]], "nearest_image_Å": 16.3}, "run_times": ["r²SCAN relaxation in VASP, with core levels and a triplet's single point (217 atoms): 1,024 s on 16 vCPUs (AMD EPYC).", "r²SCAN relaxation of the perfect cell in VASP, with core levels and Bader charges (216 atoms): 466 s on 16 vCPUs (AMD EPYC).", "r²SCAN single point in VASP, and its Bader charges in critic2 (216 atoms): 447 s on 16 vCPUs (Intel Xeon).", "r²SCAN single points without a core hole and with each, in VASP, from a semilocal warm-up, 2 runs (216 to 217 atoms): 488 to 904 s each on 16 vCPUs (AMD EPYC, Intel Xeon).", "HSE06 single point without a core hole, in VASP, from a semilocal warm-up, 2 runs (216 to 217 atoms): 1,251 to 1,464 s each on 16 vCPUs (AMD EPYC).", "HSE06 single point with a core hole, in VASP, from a semilocal warm-up, 3 runs (216 to 217 atoms): 870 to 1,451 s each on 16 vCPUs (AMD EPYC, Intel Xeon).", "PBEsol single points without a core hole and with each, in VASP, from a semilocal warm-up, 2 runs (216 to 217 atoms): 297 to 392 s each on 16 vCPUs (AMD EPYC).", "PBEsol single point without a core hole, in VASP, from a semilocal warm-up (216 atoms): 156 s on 16 vCPUs (AMD EPYC)."]}